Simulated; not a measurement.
{"property": "hyperfine couplings of a paramagnetic defect, as ESR and ENDOR would see them", "host": "θ-Al₂O₃", "formula": "Al2O3", "defect": "a vacancy of Al next to a vacancy of O", "symbol": "v_Al–v_O", "charge": -2, "spin_S": "1/2", "lies_on": "site 1 of Al's 2 kinds (4 O at a mean 1.77 Å in the crystal) and site 1 of O's 3 kinds (3 Al at a mean 1.83 Å in the crystal)", "method": "Every coupling is calculated by DFT, and not measured, in the plane-wave PAW program VASP 6.6.1 (a patched build), with the tensors as in Szász, Hornos, Marsman and Gali (Phys. Rev. B 88, 075202). Each is under its method's name: the screened hybrid HSE06; DD-PBE0, an unscreened hybrid with a share of 1/ε∞ = 0.332 of exact exchange (with ε∞ from r²SCAN in our DFT code); the meta-GGA r²SCAN; or the GGA PBEsol. With less exact exchange a trapped carrier tends to spread further. The cell has 190 sites, on r²SCAN's lattice from our DFT code, with the Γ point alone, a cutoff of 400 eV and the PAW files Al_GW and O. The starting structure and the spin came from an earlier search over sites, shapes and spins, in r²SCAN and HSE06 in our DFT code. HSE06 relaxed it at that spin, aiming at forces under 0.05 eV/Å. Each method was then made self-consistent at that one structure and spin, from HSE06's orbitals. The contact term includes VASP's perturbative term for the core's polarisation at O, which VASP finds with a GGA's potential in every method. It leaves out the frozen core's polarisation at Al. The calculation is scalar-relativistic, with no spin–orbit coupling, and so has no g shift and no orbital term. It has no vibrations either. Nuclear spins, moments and abundances are from EasySpin's table, after Stone (IAEA INDC(NDS)-0658 and 0650).", "lab_check": "For nuclei other than transition-metal guests' own, the method passed its check against 73 measured couplings of 45 centres: HSE06's median error in a coupling's size was 7%, with 65 within 30%. DD-PBE0's was 7%, r²SCAN's 10% and PBEsol's 19%. HSE06's median error in 16 measured quadrupole couplings' sizes was 8%, and 58 of 71 centres had the point group of their source's model. Signs weren't checked, and many of the measured values were read from abstracts or from others' tables. Another 8 measured centres have no finished calculation.", "known_error": "In tests in HSE06 on a few centres, the largest coupling of the atom with the most spin changed by up to 7% in a cell twice as large (5 centres, in SiC, AlN, Si₃N₄ and HfO₂), by up to 3% with a higher cutoff and finer grids (9 centres), and by under 1% when relaxed further (10). In the first two of those tests, weaker couplings changed by up to 11% and 6%. All of those were at the Γ point. For five more centres in smaller cells of InGaZnO₄, In₂O₃ and ZnO, three of them at a mean-value point, the higher cutoff and finer grids changed none by over 4%. In narrower gaps the spin reaches further, and the errors are larger: for Se⁺ in Si, in PBEsol, 512 sites on a mesh changed the nearest Si's coupling by about 20%, and a weaker one by over a factor of two. Each PAW file was tested on a few small radicals or free ions, against all-electron X2C in PySCF in the same functional, with the coupling's operator by our own code. Each isotope below has VASP's error in a for the worst test with s-like spin, and for the worst with pure p or d spin, whose a comes from polarisation alone, where there was such a test. Those errors are percentages of the all-electron HSE06 value, and a positive one lies on the side away from zero. With p or d spin, much of r²SCAN's and PBEsol's difference from HSE06 in a is this error in the core's treatment, so b and the atoms' spins compare the functionals more fairly. The field gradients weren't tested in that way. Quadrupole couplings of B, Zn, Ga, Ge and In may be somewhat off. Searching 61 defects again, with three times the random moves, found a lower state at 7 of their 183 stable charges (4%).", "definitions": "Couplings are for H = S·A·I, with the state's whole spin S, and include the sign of the isotope's magnetic moment. The isotropic part a is the contact term. The axial part b is half of the dipolar principal value of largest size, so an axial tensor has a + 2b along its axis and a − b across it. At g = 2, 28.0 MHz splits a line by 1 mT. Vzz is the electric field gradient's principal value of largest size, and η is |Vxx − Vyy|/|Vzz|. In the methods other than HSE06, b and Vzz are from the principal values whose axes lie nearest to HSE06's. An atom's spin is the net spin, in electrons, of all the space that is nearer to it than to any other atom, so a vacancy's is shared among its neighbours. The parts by angular momentum are those within its PAW sphere, which misses much of a diffuse orbital and can take in some of a neighbour's. Places are in Å from the defect's middle. They and the axes are in the Cartesian frame of the primitive cell below. A small v is a vacancy.", "notes": ["The quadrupole coupling of Al may be somewhat too small, through its PAW file."], "structure_in_HSE06": {"in_words": "One Al lies between the sites, with 6 O at 1.84 to 1.96 Å. One Al lies between the sites, with 6 O at 1.81 to 2.08 Å. A 4-fold site of Al is empty, 1.69 Å from the Al and 4.51 Å from the Al. A 3-fold site of O is empty, 3.43 Å from the Al and 6.23 Å from the Al. A 4-fold site of Al is empty, 4.39 Å from the Al and 1.57 Å from the Al. A 4-fold site of Al is empty, 1.80 Å from the Al and 1.93 Å from the Al. Those two atoms are 3.05 Å apart. A host's atom between the sites, with an empty site beside it, has sometimes just swung aside, with its bonds whole.", "atoms_as_element_x_y_z_spin": ["Al 0.63 0.01 -0.62 0.00", "Al -0.12 -0.01 2.34 0.00", "O 0.30 -1.31 0.78 0.00", "O 0.30 1.31 0.78 0.00", "O -1.76 0.00 1.59 0.00", "O 0.97 -1.39 -1.76 0.02", "O 0.97 1.43 -1.76 0.02", "O -0.31 1.43 3.48 0.00", "O -0.32 -1.45 3.48 0.00", "O -1.29 0.00 -0.84 0.01", "O 1.64 -0.01 2.86 0.00", "O 2.58 0.01 -0.35 0.00", "Al -0.09 -1.48 -5.09 0.30", "Al -0.10 1.50 -5.07 0.30", "O -2.78 0.00 4.68 0.00", "O 0.05 0.00 -6.41 0.07"]}, "spin_on_all_atoms_by_element": {"HSE06": {"Al": 0.65, "O": 0.35}, "DD-PBE0": {"Al": 0.65, "O": 0.35}, "r²SCAN": {"Al": 0.65, "O": 0.35}, "PBEsol": {"Al": 0.63, "O": 0.37}}, "isotopes": {"²⁷Al": {"I": "5/2", "γ/2π_MHz/T": 11.103, "Q_barn": 0.1466, "natural_abundance_percent": 100.0, "tests_on_radicals": {"with s-like spin": {"all_electron_a_in_HSE06_MHz": 640, "VASP's_error_percent": {"HSE06": -1, "r²SCAN": -5, "PBEsol": 0}}, "with pure p spin": {"all_electron_a_in_HSE06_MHz": -118, "VASP's_error_percent": {"HSE06": 4, "r²SCAN": 11, "PBEsol": -4}}, "VASP's_error_in_b_in_HSE06_percent": 0}}, "¹⁷O": {"I": "5/2", "γ/2π_MHz/T": -5.774, "Q_barn": -0.0256, "natural_abundance_percent": 0.038, "tests_on_radicals": {"with s-like spin": {"all_electron_a_in_HSE06_MHz": -275, "VASP's_error_percent": {"HSE06": 3, "r²SCAN": 15, "PBEsol": 6}}, "with pure p spin": {"all_electron_a_in_HSE06_MHz": -58.8, "VASP's_error_percent": {"HSE06": 5, "r²SCAN": 69, "PBEsol": 19}}, "VASP's_error_in_b_in_HSE06_percent": 2}}}, "about_the_shells": "No symmetry was imposed on the runs. The approximate point group has those of the crystal's operations that keep the nearby atoms within 0.07 Å (0.2 Å in a flexible network, if its bonds match), and the main spins and their couplings within 15%, in HSE06 or on a mesh if one was run. Spins and tensors are averaged over it, since the supercell and its k-point often have less symmetry than the defect. Where they split like nuclei by more than that, the group found is too low. A shell is the nuclei of one element that lie about as far from the defect's middle and whose principal values match within about 5% of the largest, by symmetry or by chance. Its values are their mean, and its place, neighbours and axis are those of one of them. Only the defect's own atoms, those with the most spin and the most strongly coupled are given, and none that lies nearly as close to the defect's image in the next cell. The values are for one frozen structure, whose spin can be gathered on fewer atoms than ESR finds. A real centre that hops or tunnels between like distortions shows their average, and one on another of the host's sites may differ.", "approximate_point_group": "Cs", "shells": [{"nucleus": "²⁷Al", "count": 1, "role": "the defect's own", "place_Å": "0.63 0.01 -0.62", "from_the_nearest_atom_with_the_most_spin_Å": 4.75, "neighbours": "6 O at 1.84 to 1.96 Å", "spin_on_each_atom": {"HSE06": 0.0, "DD-PBE0": 0.0, "r²SCAN": 0.0, "PBEsol": 0.0}, "isotropic_a_MHz": {"HSE06": -0.41, "DD-PBE0": -0.42, "r²SCAN": -0.45, "PBEsol": -0.45}, "axial_b_MHz": {"HSE06": 0.28, "DD-PBE0": 0.29, "r²SCAN": 0.29, "PBEsol": 0.27}, "principal_values_in_HSE06_MHz": [-0.7, -0.68, 0.16], "axis_of_b_in_HSE06": "0.26 0.00 0.96", "quadrupole_coupling_eQVzz/h_MHz": {"HSE06": 5.29, "DD-PBE0": 5.31, "r²SCAN": 5.06, "PBEsol": 5.19}, "η_in_HSE06": 0.68}, {"nucleus": "²⁷Al", "count": 1, "role": "the defect's own", "place_Å": "-0.12 -0.01 2.34", "from_the_nearest_atom_with_the_most_spin_Å": 7.56, "neighbours": "6 O at 1.81 to 2.08 Å", "spin_on_each_atom": {"HSE06": 0.0, "DD-PBE0": 0.0, "r²SCAN": 0.0, "PBEsol": 0.0}, "isotropic_a_MHz": {"HSE06": 0.36, "DD-PBE0": 0.28, "r²SCAN": 0.44, "PBEsol": 0.83}, "axial_b_MHz": {"HSE06": 0.05, "DD-PBE0": 0.05, "r²SCAN": 0.05, "PBEsol": 0.05}, "principal_values_in_HSE06_MHz": [0.47, 0.32, 0.3], "axis_of_b_in_HSE06": "0.03 0.00 1.00", "quadrupole_coupling_eQVzz/h_MHz": {"HSE06": -12.0, "DD-PBE0": -12.1, "r²SCAN": -11.6, "PBEsol": -11.6}, "η_in_HSE06": 0.53}, {"nucleus": "²⁷Al", "count": 2, "role": "the one with the most spin in HSE06", "place_Å": "-0.09 -1.48 -5.09", "neighbours": "5 O at 1.85 to 1.99 Å", "spin_on_each_atom": {"HSE06": 0.303, "DD-PBE0": 0.306, "r²SCAN": 0.302, "PBEsol": 0.284}, "spin_in_its_sphere_in_HSE06": {"s": 0.034, "p": 0.043, "d": 0.013}, "isotropic_a_MHz": {"HSE06": 316, "DD-PBE0": 312, "r²SCAN": 322, "PBEsol": 323}, "axial_b_MHz": {"HSE06": 18.9, "DD-PBE0": 19.0, "r²SCAN": 18.9, "PBEsol": 17.7}, "principal_values_in_HSE06_MHz": [354, 297, 297], "axis_of_b_in_HSE06": "-0.18 0.80 0.58", "quadrupole_coupling_eQVzz/h_MHz": {"HSE06": 5.87, "DD-PBE0": 5.87, "r²SCAN": 5.29, "PBEsol": 6.15}, "η_in_HSE06": 0.46}, {"nucleus": "¹⁷O", "count": 1, "place_Å": "0.05 0.00 -6.41", "from_the_nearest_atom_with_the_most_spin_Å": 1.99, "neighbours": "4 Al at 1.81 to 2.02 Å", "spin_on_each_atom": {"HSE06": 0.067, "DD-PBE0": 0.067, "r²SCAN": 0.067, "PBEsol": 0.065}, "spin_in_its_sphere_in_HSE06": {"s": 0.01, "p": 0.036}, "isotropic_a_MHz": {"HSE06": -92.0, "DD-PBE0": -92.2, "r²SCAN": -94.5, "PBEsol": -90.6}, "core's_part_of_a_in_HSE06_MHz": 4.88, "axial_b_MHz": {"HSE06": -7.97, "DD-PBE0": -8.1, "r²SCAN": -8.29, "PBEsol": -7.29}, "principal_values_in_HSE06_MHz": [-108, -84.1, -84.0], "axis_of_b_in_HSE06": "-0.03 0.00 1.00", "quadrupole_coupling_eQVzz/h_MHz": {"HSE06": -1.32, "DD-PBE0": -1.31, "r²SCAN": -1.35, "PBEsol": -1.34}, "η_in_HSE06": 0.21}, {"nucleus": "¹⁷O", "count": 2, "place_Å": "-1.94 -1.44 -5.65", "from_the_nearest_atom_with_the_most_spin_Å": 1.93, "neighbours": "4 Al at 1.80 to 2.06 Å", "spin_on_each_atom": {"HSE06": 0.042, "DD-PBE0": 0.042, "r²SCAN": 0.042, "PBEsol": 0.042}, "spin_in_its_sphere_in_HSE06": {"s": 0.004, "p": 0.018}, "isotropic_a_MHz": {"HSE06": -35.4, "DD-PBE0": -35.1, "r²SCAN": -36.5, "PBEsol": -37.7}, "core's_part_of_a_in_HSE06_MHz": 2.7, "axial_b_MHz": {"HSE06": -4.22, "DD-PBE0": -4.28, "r²SCAN": -4.52, "PBEsol": -3.96}, "principal_values_in_HSE06_MHz": [-43.8, -31.2, -31.1], "axis_of_b_in_HSE06": "0.56 0.48 0.68", "quadrupole_coupling_eQVzz/h_MHz": {"HSE06": -0.92, "DD-PBE0": -0.92, "r²SCAN": -0.86, "PBEsol": -0.82}, "η_in_HSE06": 0.51}, {"nucleus": "¹⁷O", "count": 2, "place_Å": "1.71 -1.44 -4.68", "from_the_nearest_atom_with_the_most_spin_Å": 1.85, "neighbours": "3 Al at 1.75 to 1.85 Å", "spin_on_each_atom": {"HSE06": 0.033, "DD-PBE0": 0.033, "r²SCAN": 0.033, "PBEsol": 0.033}, "spin_in_its_sphere_in_HSE06": {"s": 0.004, "p": 0.014}, "isotropic_a_MHz": {"HSE06": -36.1, "DD-PBE0": -35.8, "r²SCAN": -37.5, "PBEsol": -37.8}, "core's_part_of_a_in_HSE06_MHz": 1.82, "axial_b_MHz": {"HSE06": -3.24, "DD-PBE0": -3.29, "r²SCAN": -3.52, "PBEsol": -2.98}, "principal_values_in_HSE06_MHz": [-42.6, -32.9, -32.8], "axis_of_b_in_HSE06": "0.80 -0.52 -0.31", "quadrupole_coupling_eQVzz/h_MHz": {"HSE06": 4.08, "DD-PBE0": 4.09, "r²SCAN": 3.93, "PBEsol": 3.86}, "η_in_HSE06": 0.32}, {"nucleus": "²⁷Al", "count": 1, "place_Å": "1.38 0.00 -7.64", "from_the_nearest_atom_with_the_most_spin_Å": 3.29, "neighbours": "4 O at 1.75 to 1.81 Å", "spin_on_each_atom": {"HSE06": 0.009, "DD-PBE0": 0.008, "r²SCAN": 0.009, "PBEsol": 0.01}, "spin_in_its_sphere_in_HSE06": {"s": 0.003, "p": 0.003, "d": 0.001}, "isotropic_a_MHz": {"HSE06": 24.9, "DD-PBE0": 23.2, "r²SCAN": 26.3, "PBEsol": 31.2}, "axial_b_MHz": {"HSE06": 1.41, "DD-PBE0": 1.39, "r²SCAN": 1.44, "PBEsol": 1.41}, "principal_values_in_HSE06_MHz": [27.7, 23.6, 23.3], "axis_of_b_in_HSE06": "0.93 0.00 -0.36", "quadrupole_coupling_eQVzz/h_MHz": {"HSE06": 6.24, "DD-PBE0": 6.28, "r²SCAN": 5.99, "PBEsol": 6.15}, "η_in_HSE06": 0.0}, {"nucleus": "¹⁷O", "count": 2, "place_Å": "-0.40 -2.86 -3.87", "from_the_nearest_atom_with_the_most_spin_Å": 1.86, "neighbours": "3 Al at 1.77 to 1.89 Å", "spin_on_each_atom": {"HSE06": 0.018, "DD-PBE0": 0.018, "r²SCAN": 0.018, "PBEsol": 0.018}, "spin_in_its_sphere_in_HSE06": {"s": 0.002, "p": 0.009}, "isotropic_a_MHz": {"HSE06": -18.1, "DD-PBE0": -17.7, "r²SCAN": -19.2, "PBEsol": -20.4}, "core's_part_of_a_in_HSE06_MHz": 1.27, "axial_b_MHz": {"HSE06": -2.16, "DD-PBE0": -2.18, "r²SCAN": -2.33, "PBEsol": -2.0}, "principal_values_in_HSE06_MHz": [-22.5, -16.0, -16.0], "axis_of_b_in_HSE06": "-0.07 0.99 -0.09", "quadrupole_coupling_eQVzz/h_MHz": {"HSE06": 3.33, "DD-PBE0": 3.33, "r²SCAN": 3.18, "PBEsol": 3.11}, "η_in_HSE06": 0.17}], "agreement_between_methods": {"about": "Each is against HSE06. The overlap is 1 − Σ|s − s′|/Σ(|s| + |s′|) over all atoms, and is 1 where their spins are the same. The counts and the mean are over the shells above that have a principal value of 5 MHz or more in HSE06, and the mean is of the changes' sizes, in the principal value whose axis lies nearest to that of HSE06's largest.", "DD-PBE0": {"overlap_of_the_atoms'_spins": 0.99, "shells_with_the_same_sign_of_a": "6 of 6", "same_strongest_shell": true, "mean_change_in_the_largest_principal_value_percent": 2}, "r²SCAN": {"overlap_of_the_atoms'_spins": 0.99, "shells_with_the_same_sign_of_a": "6 of 6", "same_strongest_shell": true, "mean_change_in_the_largest_principal_value_percent": 4}, "PBEsol": {"overlap_of_the_atoms'_spins": 0.96, "shells_with_the_same_sign_of_a": "6 of 6", "same_strongest_shell": true, "mean_change_in_the_largest_principal_value_percent": 7}}, "host_crystal": {"space_group": "C2/m", "primitive_cell_Å": ["0.0000 2.9100 0.0000", "-1.3533 0.0000 5.4554", "5.9045 -1.4550 -0.0128"], "supercell_matrix": [[4, -1, 0], [1, -1, -2], [3, 2, 1]], "nearest_image_Å": 12.9}, "run_times": ["a rough start in PBEsol or PBEsol+U, an HSE06 relaxation, and the couplings in HSE06 and then in the three other methods, in VASP (188 atoms): 6,131 s on 16 vCPUs (AMD EPYC)."]}